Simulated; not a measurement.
{"step": "CH3N(CH2)CH3* + O* → CH3N(CH2)CH2* + OH*", "face": "Mo(110)", "about": "Part of a network of reactions for the thermal atomic layer deposition of Mo on itself. The slab was cut from the crystal at rev-vdW-DF2's lattice (a = 3.149 Å), and is 6.7 Å thick, with its lowest 50% of atoms held. In rev-vdW-DF2's tests of this slab with Cl, CO and an adatom, a finer k-mesh than the energies' moved an energy of adsorption by up to 0.03 eV (1.5%), a wider cell (where the site was the same) by 0.02 eV (0.8%), and more held layers by 0.02 eV (0.9%), where the percentages are of those energies' mean size. ", "method": "Plane-wave PAW DFT in our DFT code. rev-vdW-DF2 made the structures and vibrations, from starts that learned potentials proposed, and r²SCAN+rVV10, optB88-vdW and RPBE are single points on those structures. optB88-vdW is close kin to rev-vdW-DF2, so their agreement shows little, and RPBE has no dispersion, so it binds large fragments too weakly. A star marks what is adsorbed. Each fragment is alone in its cell on a clean face, where a film that grows is crowded and rough. Energies are electronic, with no zero-point energy unless they say so. The slab is Mo64, with its lowest 32 atoms held, in a cell of 1.12 nm² by 25 Å, with a dipole correction. Its k-mesh is 2×2 shifted for structures and 3×3 for energies, which are extrapolated from a Gaussian smearing of 0.2 eV. Each energy had a search for lower electronic states. rev-vdW-DF2's also tested for a magnet, and the other methods have spin only where it found one. Wavenumbers are with the slab held still, so by the reduced mass the stretch of a bond to one of its atoms is too low, by up to about half where that atom is much the lighter. Reactants and products are each at their lowest found, and apart, from runs that aren't among those timed here. Atoms count as bonded within 1.22 times the sum of their covalent radii plus 0.1 Å, and hollows of different stacking aren't told apart.", "search": "The learned potential PET-MAD began 18 scans and 40 guesses with the bonds half made, and refined the lowest, which it also tried at 24 other places. Another learned potential climbed from 32 copies of the lowest tops. DFT tried 3 of the lowest paths, and a lower one may exist. Moves between sites and conformers are taken to be faster than the step. One calculator jumped between all these structures, which is the likely cause of any warning on its trajectory's energy.", "known_errors": ["Against 15 barriers of small molecules on Ru, Rh, Ir and NiAl, derived from measurements (three are those of functionals that match molecular beams, one of them RPBE), the mean absolute error was 0.41 eV (46% of the mean size) in rev-vdW-DF2, 0.50 (55%) in r²SCAN+rVV10, 0.35 (39%) in optB88-vdW and 0.16 (18%) in RPBE. On average rev-vdW-DF2 put the 7 from the gas 0.56 eV (77%) too low, the 5 splittings on the surface 0.29 eV (31%) too low and the 3 recombinations 0.28 eV (22%) too high. In rev-vdW-DF2, 29 differences between them of over 0.2 eV (0.87 on average) were 58% off, and 86% had the right sign. So rev-vdW-DF2 missed our pass mark (0.2 eV and 25%, with differences under 50% off and 85% right in sign). RPBE met it. Trends between faces are barely tested. No measured case had a halogen, a precursor or a large ligand, or was on Mo or a silicide.", "A random 162 steps were searched again on PET-MAD alone, about three times as hard and from another seed. In rev-vdW-DF2 its top was over 0.1 eV lower (about 14% of a typical barrier) in 24, and that much higher in 11. Only 10 of the lower ones were converged saddles that lead to the products, and those were at most 0.5 eV lower.", "As a test of the program alone, VASP made r²SCAN+rVV10 single points on the same structures for 1099 steps of smaller fragments without spin. Its barriers differed from our DFT code's by a mean 0.004 eV (0.6% of their mean size), and by at most 0.03."], "outcome": "The top is a saddle that was converged on DFT's forces, with a negative curvature along its mode. DFT relaxations from its two sides gave the structures before and after it. Those could stop at 0.05 eV/Å, so either may be a shelf and no true minimum.", "top_above_the_reactants_eV": {"rev-vdW-DF2": 1.3, "r²SCAN+rVV10": 1.35, "optB88-vdW": 1.4, "RPBE": 1.45, "range": "0.15 eV, 11% of their mean size (0.10 eV without RPBE)"}, "reaction_energy_eV": {"rev-vdW-DF2": 0.61, "r²SCAN+rVV10": 0.57, "optB88-vdW": 0.71, "RPBE": 0.77, "range": "0.20 eV, 30% of their mean size (0.14 eV without RPBE)", "signs": "agree"}, "rates": {"about": "By transition-state theory, at kT/h over the highest in free energy of the top and the two sides, with no tunnelling, diffusion or count of equivalent paths. Where two fragments meet, a constant is per site, and is to be multiplied by both coverages. The adsorbate's atoms vibrate harmonically on a rigid slab, with imaginary modes and those under 50 cm⁻¹ raised to that, which understates the entropy of what is loosely bound.", "°C": [200, 300, 400], "forward": {"rev-vdW-DF2_zero_point_change_to_the_top_eV": -0.14, "rev-vdW-DF2_prefactor_over_the_top_at_300_°C_per_s": "2.1e+12", "log10_rate_constant_per_s": {"rev-vdW-DF2": [-0.1, 2.1, 3.6], "r²SCAN+rVV10": [-0.5, 1.7, 3.3], "optB88-vdW": [-1.1, 1.3, 2.9], "RPBE": [-1.7, 0.8, 2.5], "range": [1.6, 1.3, 1.1], "range_without_RPBE": [1.0, 0.8, 0.7]}}, "backward": {"rev-vdW-DF2_zero_point_change_to_the_top_eV": -0.09, "rev-vdW-DF2_prefactor_over_the_top_at_300_°C_per_s": "2.5e+12", "log10_rate_constant_per_s": {"rev-vdW-DF2": [6.0, 7.1, 7.9], "r²SCAN+rVV10": [5.1, 6.4, 7.3], "optB88-vdW": [6.1, 7.2, 7.9], "RPBE": [6.1, 7.2, 7.9], "range": [1.0, 0.8, 0.6], "range_without_RPBE": [1.0, 0.8, 0.6]}}}, "in_rev-vdW-DF2": {"apart": {"CH3N(CH2)CH3*": "C to 3 Mo; N to 1 Mo", "O*": "O to 3 Mo", "CH3N(CH2)CH2*": "C to 3 Mo; N to 1 Mo; C to 2 Mo", "OH*": "O to 3 Mo"}, "along_the_path": {"before": {"eV_against_the_top_on_the_structures_mesh": -1.27, "parting_C5–H6_Å": 1.1, "forming_H6–O13_Å": 2.46, "bonded": "C to 3 Mo; N to 1 Mo; O to 3 Mo"}, "top": {"eV_against_the_top_on_the_structures_mesh": 0.0, "parting_C5–H6_Å": 1.5, "forming_H6–O13_Å": 1.2, "bonded": "C to 3 Mo; N to 1 Mo; C to 1 Mo; H to 1 Mo; O to 3 Mo"}, "after": {"eV_against_the_top_on_the_structures_mesh": -0.54, "parting_C5–H6_Å": 2.85, "forming_H6–O13_Å": 0.97, "bonded": "C to 3 Mo; N to 1 Mo; C to 1 Mo; O to 3 Mo"}}, "at_the_top": {"bonds_to_the_slab_Å": {"C1–Mo(s)": [2.34, 2.36, 2.59], "N4–Mo(s)": [2.21], "C5–Mo(s)": [2.43], "H6–Mo(s)": [1.99], "O13–Mo(s)": [2.09, 2.09, 2.27]}, "own_bonds_Å": {"C1–N4": 1.49, "N4–C5": 1.48, "N4–C9": 1.48, "H6–O13": 1.2}, "bader_charge_e": -1.49, "bader_charges_e": {"C1": -0.17, "N4": -0.99, "C5": -0.05, "C9": 0.3, "O13": -1.14}, "work_function_eV": {"clean": 4.84, "with_it": 4.0}, "d_band_centre_of_the_bonded_atoms_when_clean_eV": -0.21, "largest_move_of_a_slab_atom_Å": 0.14, "wavenumbers_cm-1": "1222i 109 153 187 225 252 297 323 335 361 393 466 493 502 550 644 784 942 1001 1032 1087 1114 1139 1162 1209 1220 1299 1379 1401 1427 1434 1601 2589 2810 2861 2904 2995 2999 3031", "structure_Å": "C1 0.00 0.00 1.81; H2 -0.22 -1.06 2.14; H3 -0.70 0.62 2.41; N4 1.41 0.33 2.17; C5 2.22 -0.88 2.42; H6 2.11 -2.27 1.89; H7 3.24 -0.57 2.68; H8 1.80 -1.40 3.32; C9 1.51 1.31 3.27; H10 0.90 2.19 3.04; H11 1.17 0.86 4.22; H12 2.56 1.63 3.37; O13 2.17 -3.36 1.39; Mo(s) -0.26 -1.51 0.01; Mo(s) -1.11 1.04 0.04; Mo(s) 1.65 1.01 0.08; Mo(s) 2.63 -1.53 0.12; Mo(s) 0.70 -4.05 0.07; Mo(s) 3.54 -4.18 0.05"}}, "run_times": ["a search for a fragment's poses with the learned potential PET-MAD (76 atoms): 298 s on 16 vCPUs (AMD EPYC).", "a search for a step's saddles with the learned potential PET-MAD (77 atoms): 1,619 s on 16 vCPUs (Intel Xeon).", "rev-vdW-DF2 search for a saddle and its ends in our DFT code, with the learned potential PET-MAD choosing the steps (77 atoms): 807 s on 16 vCPUs (AMD EPYC).", "rev-vdW-DF2 relaxation of a slab in our DFT code (64 atoms): 29 s on 16 vCPUs (AMD EPYC).", "rev-vdW-DF2 single point on a slab in our DFT code, with a search for lower electronic states, 3 runs (64 to 77 atoms): 20 to 294 s each on 16 vCPUs (AMD EPYC).", "r²SCAN+rVV10 single point on a slab in our DFT code, with a search for lower electronic states, 2 runs (64 to 77 atoms): 166 to 198 s each on 16 vCPUs (AMD EPYC).", "optB88-vdW single point on a slab in our DFT code, with a search for lower electronic states, 2 runs (64 to 77 atoms): 41 to 56 s each on 16 vCPUs (AMD EPYC).", "RPBE single point on a slab in our DFT code, with a search for lower electronic states, 2 runs (64 to 77 atoms): 45 to 71 s each on 16 vCPUs (AMD EPYC, Intel Xeon).", "searches for saddles and their ends with a learned potential, and not DFT (77 atoms): 12 s on one shared H100.", "rev-vdW-DF2 force constants of an adsorbate by finite differences in our DFT code, 3 runs (77 atoms): 553 to 2,181 s each on 16 vCPUs (Intel Xeon)."]}